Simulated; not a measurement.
{"material": "Sr₀.₅Pb₀.₅SnO₃/BiSc₀.₅Y₀.₅O₃ on BiSc₀.₅Y₀.₅O₃(001)", "family": "junctions of perovskite oxides", "design": {"substrate": "BiSc0.5Y0.5O3", "face": "001", "first": "Sr0.5Pb0.5SnO3", "second": "BiSc0.5Y0.5O3"}, "junction": "Sr₀.₅Pb₀.₅SnO₃/BiSc₀.₅Y₀.₅O₃ on BiSc₀.₅Y₀.₅O₃(001)", "structure": "perovskite", "substrate": "BiSc₀.₅Y₀.₅O₃", "face": "(001)", "method": {"program": "dft", "version": "0.2.0 for most permittivities and relaxations of superlattices", "settings": "PAW at 520 eV. Each layer is relaxed in r²SCAN as a strained bulk crystal. Its band edges are those of a dielectric-dependent hybrid, which is PBE0 with its share of exact exchange set once to the inverse of the layer's electronic permittivity in r²SCAN. r²SCAN adds the shifts from a finer k-mesh and from spin–orbit coupling. The potentials at the atoms of an r²SCAN superlattice line up the two layers, whose middles are held while the interfaces relax, and the barriers are the mean of its two interfaces'."}, "check_against_measurements": {"summary": "The barrier for holes was compared with five measured junctions (Schafranek et al., 2011; Treske et al., 2015; Baniecki et al., 2017; Kim et al., 2019; Hoffmann et al., 2026), which are too few for a verdict. Two of the five are photoemission values that their authors think 0.3 and 0.4 eV too small, and two more junctions were left out since laboratories disagree. Its mean error was 0.58 eV in a value, more than the measured values' mean size of 0.34 eV, and 0.43 eV in a change between two junctions, which beats predicting no change (0.73 eV) only through one of the five. Two barriers calculated as 1.1 eV were measured as 0.16 and 0.30 eV, and one calculated as −0.54 eV as 0.15 eV. HSE06, which hadn't been chosen beforehand, did better on the same five, with 0.37 eV in a value and 0.16 eV in a change. The barrier for electrons did worse than predicting no change, with a mean error of 1.2 eV on six junctions, whose values were derived from valence offsets and gaps, or from tunnelling fits that their authors call underestimates (Kim et al., 2017 and 2019; Cho et al., 2021). Alloys and the gaps are unchecked.", "properties": {"barrier for holes": {"bar": "missed, with too few cases, an error in a change of 0.43 eV, against a bar of 0.35 and 0.73 for predicting no change, and an error in a value of 0.58 eV, against a bar of 0.17", "least_change_taken_as_resolved": "0.75 eV"}}, "failed": {"barrier for electrons": "an error in a change of 0.83 eV, against a bar of 0.13 and 0.27 for predicting no change"}}, "warnings": "An alloy is one small ordered cell, the interfaces are undoped, and the atoms don't vibrate. Whether a layer could be grown, or would relax its strain, separate or take another structure, is untested. Each bulk layer keeps a centre of inversion, so a ferroelectric is calculated unpolarised. The superlattice's free planes can polarise. In five junctions with a titanate, barring their moves in the plane changed the r²SCAN line-up by up to 0.05 eV. Relaxed in the DFT code's r²SCAN, eleven alloys' lattice constants lay from 0.1% below to 0.8% above the interpolated ones, so an alloy's strains can be out by that much. Two B cations in equal amounts are in rock-salt order, whose gap may be far from a random alloy's. The layers share an AO plane at one interface and a BO₂ plane at the other, and the barriers are the mean of the two. Those planes leave no charge even where the cations' valences differ, so any electron gas is left out.", "definitions": "The barrier for electrons is the second layer's conduction edge less the first's, and that for holes is the first's valence edge less the second's. Of the four methods, the last is the result, and the only one that the check against measurements speaks of. The substrate only sets the lattice in the plane. Strain is positive under tension, against a lattice that in an alloy is interpolated linearly between calculated ones.", "barriers_from_the_first_layer_into_the_second_eV": {"r²SCAN": {"electrons": 1.332, "holes": -0.185}, "HSE06": {"electrons": 1.404, "holes": -0.316}, "dielectric-dependent hybrid": {"electrons": 1.328, "holes": -0.427}, "that hybrid with spin–orbit coupling": {"electrons": 0.841, "holes": -0.397}}, "calculated_alignment": "staggered (type II)", "layers": [{"material": "Sr₀.₅Pb₀.₅SnO₃", "is_an_ordered_model_of_an_alloy": true, "strains_along_the_cell_vectors_in_the_plane_percent": [1.62, 1.62], "principal_strains_in_the_plane_percent": [1.62, 1.62], "strain_along_the_growth_percent": -1.44, "mean_bonds_A": {"Sn–O": 2.076}, "mean_B_O_B_angles_degrees": {"in the plane": 160.8, "across the plane": 156.4}, "electronic_permittivity_r2scan": 4.76, "share_of_exact_exchange": 0.21, "orbitals_of_the_edges_r2scan": {"valence": {"O 2p": 0.807, "Pb 6s": 0.184}, "conduction": {"O 2s": 0.145, "O 2p": 0.268, "Sn 5s": 0.53, "Sr 5s": 0.016, "Pb 6s": 0.038}}, "gap_eV": {"r²SCAN": 2.075, "HSE06": 2.752, "dielectric-dependent hybrid": 3.136, "that hybrid with spin–orbit coupling": 3.124}, "structure_before_relaxing_A": {"symbols": ["O", "O", "O", "O", "O", "O", "O", "O", "O", "O", "O", "O", "Sn", "Sn", "Sn", "Sn", "Sr", "Pb", "Sr", "Pb"], "cell": [[5.834, 0.0, 0.0], [0.0, 5.834, 0.0], [0.0, 0.0, 8.041095]], "positions": [[1.31265, 1.60435, -0.201027], [4.22965, 1.31265, 0.201027], [1.60435, 4.52135, -0.201027], [4.52135, 4.22965, 0.201027], [0.2917, 0.0, 2.010274], [2.6253, 2.917, 2.010274], [1.31265, 1.60435, 4.221575], [4.22965, 1.31265, 3.81952], [1.60435, 4.52135, 4.221575], [4.52135, 4.22965, 3.81952], [-0.2917, 0.0, 6.030822], [3.2087, 2.917, 6.030822], [0.0, 0.0, 0.0], [2.917, 2.917, 0.0], [0.0, 0.0, 4.020548], [2.917, 2.917, 4.020548], [2.917, 0.0, 2.010274], [0.0, 2.917, 2.010274], [2.917, 0.0, 6.030822], [0.0, 2.917, 6.030822]]}, "structure_after_relaxing_A": {"symbols": ["O", "O", "O", "O", "O", "O", "O", "O", "O", "O", "O", "O", "Sn", "Sn", "Sn", "Sn", "Sr", "Pb", "Sr", "Pb"], "cell": [[5.834, 0.0, 0.0], [0.0, 5.834, 0.0], [0.0, 0.0, 8.00215]], "positions": [[1.377237, 1.539134, 7.676968], [4.251333, 1.338483, 0.30815], [1.582667, 4.495517, 7.694], [4.456763, 4.294866, 0.325182], [0.427531, 0.038458, 2.000537], [2.514482, 2.983768, 2.000537], [1.377237, 1.539134, 4.326257], [4.251333, 1.338483, 3.692925], [1.582667, 4.495517, 4.309224], [4.456763, 4.294866, 3.675893], [5.406469, -0.038458, 6.001612], [3.319518, 2.850232, 6.001612], [0.0, 0.0, -0.0], [2.917, 2.917, -0.0], [0.0, 0.0, 4.001075], [2.917, 2.917, 4.001075], [2.93834, -0.106612, 2.000537], [-0.104477, 2.849249, 2.000537], [2.89566, 0.106612, 6.001612], [0.104477, 2.984751, 6.001612]]}}, {"material": "BiSc₀.₅Y₀.₅O₃", "is_an_ordered_model_of_an_alloy": true, "strains_along_the_cell_vectors_in_the_plane_percent": [0.0, 0.0], "principal_strains_in_the_plane_percent": [0.0, 0.0], "strain_along_the_growth_percent": -0.38, "mean_bonds_A": {"Sc–O": 2.134, "Y–O": 2.272}, "mean_B_O_B_angles_degrees": {"in the plane": 139.2, "across the plane": 137.1}, "electronic_permittivity_r2scan": 5.64, "share_of_exact_exchange": 0.177, "orbitals_of_the_edges_r2scan": {"valence": {"O 2p": 0.802, "Bi 6s": 0.183, "Bi 6p": 0.01}, "conduction": {"O 2s": 0.138, "O 2p": 0.131, "Sc 4s": 0.006, "Sc 3d": 0.095, "Y 5s": 0.021, "Y 4d": 0.083, "Bi 6p": 0.519}}, "gap_eV": {"r²SCAN": 3.223, "HSE06": 3.839, "dielectric-dependent hybrid": 4.038, "that hybrid with spin–orbit coupling": 3.568}, "structure_before_relaxing_A": {"symbols": ["O", "O", "O", "O", "O", "O", "O", "O", "O", "O", "O", "O", "Sc", "Y", "Y", "Sc", "Bi", "Bi", "Bi", "Bi"], "cell": [[5.834, 0.0, 0.0], [0.0, 5.834, 0.0], [0.0, 0.0, 8.251]], "positions": [[1.31265, 1.60435, -0.206263], [4.22965, 1.31265, 0.206263], [1.60435, 4.52135, -0.206263], [4.52135, 4.22965, 0.206263], [0.291717, 0.0, 2.06275], [2.625283, 2.917, 2.06275], [1.31265, 1.60435, 4.331763], [4.22965, 1.31265, 3.919237], [1.60435, 4.52135, 4.331763], [4.52135, 4.22965, 3.919237], [-0.291717, 0.0, 6.18825], [3.208717, 2.917, 6.18825], [0.0, 0.0, 0.0], [2.917, 2.917, 0.0], [0.0, 0.0, 4.1255], [2.917, 2.917, 4.1255], [2.917, 0.0, 2.06275], [0.0, 2.917, 2.06275], [2.917, 0.0, 6.18825], [0.0, 2.917, 6.18825]]}, "structure_after_relaxing_A": {"symbols": ["O", "O", "O", "O", "O", "O", "O", "O", "O", "O", "O", "O", "Sc", "Y", "Y", "Sc", "Bi", "Bi", "Bi", "Bi"], "cell": [[5.834, 0.0, 0.0], [0.0, 5.834, 0.0], [-0.033837, 0.0, 8.219768]], "positions": [[0.927037, 1.817798, 7.746344], [4.040227, 1.049609, 0.554238], [1.759936, 4.784391, 7.665529], [4.873126, 4.016202, 0.473424], [0.768851, 0.219454, 1.986678], [2.13123, 3.136454, 2.123206], [1.106308, 1.867391, 4.664122], [3.860955, 1.099202, 3.63646], [1.939208, 4.734798, 4.583308], [4.693854, 3.966609, 3.555646], [5.031312, -0.219454, 6.23309], [3.668933, 2.697546, 6.096562], [0.0, -0.0, -0.0], [2.917, 2.917, 0.0], [-0.016919, -0.0, 4.109884], [2.900081, 2.917, 4.109884], [2.956698, -0.199389, 2.086645], [-0.056616, 2.717611, 2.023239], [2.843465, 0.199389, 6.133123], [0.022779, 3.116389, 6.196529]]}}], "superlattice": {"thicknesses_A": {"BiSc₀.₅Y₀.₅O₃": 22.6, "Sr₀.₅Pb₀.₅SnO₃": 26.0}, "atoms_held": [1, 3, 6, 8, 11, 14, 17, 20, 23, 26, 29, 31, 34, 36, 39, 42, 45, 48, 51, 53, 56, 59, 63, 66, 70, 73, 76, 79, 82, 85, 89, 92, 95, 98, 102, 105, 108, 111, 115, 118], "structure_before_relaxing_A": {"symbols": ["O", "O", "O", "O", "O", "O", "O", "O", "O", "O", "O", "O", "O", "O", "O", "O", "O", "O", "O", "O", "O", "O", "O", "O", "O", "O", "O", "O", "O", "O", "O", "O", "O", "Sc", "Sc", "Sc", "Y", "Y", "Y", "Y", "Y", "Sc", "Sc", "Sc", "Bi", "Bi", "Bi", "Bi", "Bi", "Bi", "Bi", "Bi", "Bi", "Bi", "Bi", "O", "O", "O", "O", "O", "O", "O", "O", "O", "O", "O", "O", "O", "O", "O", "O", "O", "O", "O", "O", "O", "O", "O", "O", "O", "O", "O", "O", "O", "O", "O", "O", "O", "O", "O", "O", "O", "O", "O", "Sn", "Sn", "Sn", "Sn", "Sn", "Sn", "Sn", "Sn", "Sn", "Sn", "Sn", "Sn", "Sn", "Sr", "Sr", "Sr", "Pb", "Pb", "Pb", "Sr", "Sr", "Sr", "Sr", "Pb", "Pb", "Pb"], "cell": [[5.834, 0.0, 0.0], [0.0, 5.834, 0.0], [-0.093052, 0.0, 48.61135]], "positions": [[0.867822, 1.817798, 48.137926], [0.927037, 1.817798, 7.746344], [0.8932, 1.817798, 15.966112], [4.00639, 1.049609, 8.774006], [3.972553, 1.049609, 16.993774], [1.700721, 4.784391, 48.057111], [1.759936, 4.784391, 7.665529], [1.726099, 4.784391, 15.885297], [4.839289, 4.016202, 8.693192], [4.805452, 4.016202, 16.91296], [0.768851, 0.219454, 1.986678], [0.735014, 0.219454, 10.206446], [0.701177, 0.219454, 18.426214], [2.13123, 3.136454, 2.123206], [2.097393, 3.136454, 10.342974], [2.063556, 3.136454, 18.562742], [1.106308, 1.867391, 4.664122], [1.072471, 1.867391, 12.88389], [1.038634, 1.867391, 21.103658], [3.860955, 1.099202, 3.63646], [3.827118, 1.099202, 11.856228], [3.793281, 1.099202, 20.075996], [1.939208, 4.734798, 4.583308], [1.905371, 4.734798, 12.803076], [1.871534, 4.734798, 21.022844], [4.693854, 3.966609, 3.555646], [4.660017, 3.966609, 11.775414], [4.62618, 3.966609, 19.995182], [5.031312, 5.614546, 6.23309], [4.997475, 5.614546, 14.452858], [3.668933, 2.697546, 6.096562], [3.635096, 2.697546, 14.31633], [3.601259, 2.697546, 22.536098], [0.0, -0.0, 0.0], [5.800163, -0.0, 8.219768], [5.766326, -0.0, 16.439536], [2.883163, 2.917, 8.219768], [2.849326, 2.917, 16.439536], [5.817081, -0.0, 4.109884], [5.783244, -0.0, 12.329652], [5.749407, -0.0, 20.54942], [2.900081, 2.917, 4.109884], [2.866244, 2.917, 12.329652], [2.832407, 2.917, 20.54942], [2.956698, 5.634611, 2.086645], [2.922861, 5.634611, 10.306413], [2.889024, 5.634611, 18.526181], [5.777384, 2.717611, 2.023239], [5.743547, 2.717611, 10.243007], [5.70971, 2.717611, 18.462775], [2.843465, 0.199389, 6.133123], [2.809628, 0.199389, 14.352891], [0.022779, 3.116389, 6.196529], [-0.011058, 3.116389, 14.416297], [5.789105, 3.116389, 22.636065], [1.284185, 1.539134, 24.279718], [1.284185, 1.539134, 32.281868], [1.284185, 1.539134, 40.284018], [4.158281, 1.338483, 24.91305], [4.158281, 1.338483, 32.9152], [4.158281, 1.338483, 40.91735], [4.251333, 1.338483, 0.30815], [1.489615, 4.495517, 24.29675], [1.489615, 4.495517, 32.2989], [1.489615, 4.495517, 40.30105], [4.363711, 4.294866, 24.930082], [4.363711, 4.294866, 32.932232], [4.363711, 4.294866, 40.934382], [4.456763, 4.294866, 0.325182], [0.334479, 0.038458, 26.605437], [0.334479, 0.038458, 34.607587], [0.334479, 0.038458, 42.609737], [2.42143, 2.983768, 26.605437], [2.42143, 2.983768, 34.607587], [2.42143, 2.983768, 42.609737], [1.284185, 1.539134, 28.931157], [1.284185, 1.539134, 36.933307], [1.284185, 1.539134, 44.935457], [4.158281, 1.338483, 28.297825], [4.158281, 1.338483, 36.299975], [4.158281, 1.338483, 44.302125], [1.489615, 4.495517, 28.914124], [1.489615, 4.495517, 36.916274], [1.489615, 4.495517, 44.918424], [4.363711, 4.294866, 28.280793], [4.363711, 4.294866, 36.282943], [4.363711, 4.294866, 44.285093], [5.313417, 5.795542, 22.604362], [5.313417, 5.795542, 30.606512], [5.313417, 5.795542, 38.608662], [5.313417, 5.795542, 46.610812], [3.226466, 2.850232, 30.606512], [3.226466, 2.850232, 38.608662], [3.226466, 2.850232, 46.610812], [5.740948, -0.0, 24.6049], [5.740948, -0.0, 32.60705], [5.740948, -0.0, 40.6092], [2.823948, 2.917, 24.6049], [2.823948, 2.917, 32.60705], [2.823948, 2.917, 40.6092], [2.917, 2.917, 0.0], [5.740948, -0.0, 28.605975], [5.740948, -0.0, 36.608125], [5.740948, -0.0, 44.610275], [2.823948, 2.917, 28.605975], [2.823948, 2.917, 36.608125], [2.823948, 2.917, 44.610275], [2.845288, 5.727388, 26.605437], [2.845288, 5.727388, 34.607587], [2.845288, 5.727388, 42.609737], [5.636471, 2.849249, 26.605437], [5.636471, 2.849249, 34.607587], [5.636471, 2.849249, 42.609737], [2.802608, 0.106612, 22.604362], [2.802608, 0.106612, 30.606512], [2.802608, 0.106612, 38.608662], [2.802608, 0.106612, 46.610812], [0.011425, 2.984751, 30.606512], [0.011425, 2.984751, 38.608662], [0.011425, 2.984751, 46.610812]]}, "structure_after_relaxing_A": {"symbols": ["O", "O", "O", "O", "O", "O", "O", "O", "O", "O", "O", "O", "O", "O", "O", "O", "O", "O", "O", "O", "O", "O", "O", "O", "O", "O", "O", "O", "O", "O", "O", "O", "O", "Sc", "Sc", "Sc", "Y", "Y", "Y", "Y", "Y", "Sc", "Sc", "Sc", "Bi", "Bi", "Bi", "Bi", "Bi", "Bi", "Bi", "Bi", "Bi", "Bi", "Bi", "O", "O", "O", "O", "O", "O", "O", "O", "O", "O", "O", "O", "O", "O", "O", "O", "O", "O", "O", "O", "O", "O", "O", "O", "O", "O", "O", "O", "O", "O", "O", "O", "O", "O", "O", "O", "O", "O", "O", "Sn", "Sn", "Sn", "Sn", "Sn", "Sn", "Sn", "Sn", "Sn", "Sn", "Sn", "Sn", "Sn", "Sr", "Sr", "Sr", "Pb", "Pb", "Pb", "Sr", "Sr", "Sr", "Sr", "Pb", "Pb", "Pb"], "cell": [[5.834, 0.0, 0.0], [0.0, 5.834, 0.0], [-0.093052, 0.0, 48.61135]], "positions": [[1.105667, 1.755774, 48.370003], [0.927037, 1.817798, 7.746344], [0.890962, 1.817328, 15.960354], [4.00639, 1.049609, 8.774006], [3.952004, 1.042832, 16.988117], [1.72279, 4.686456, 48.390677], [1.759936, 4.784391, 7.665529], [1.723647, 4.78798, 15.887106], [4.839289, 4.016202, 8.693192], [4.805092, 4.019957, 16.937379], [0.686875, 0.223824, 2.023451], [0.735014, 0.219454, 10.206446], [0.700528, 0.226955, 18.411102], [2.239012, 3.123743, 2.068377], [2.097393, 3.136454, 10.342974], [2.045008, 3.141754, 18.550531], [1.123561, 1.863227, 4.637351], [1.072471, 1.867391, 12.88389], [1.056285, 1.786819, 21.061537], [3.927211, 1.13148, 3.575063], [3.827118, 1.099202, 11.856228], [3.698311, 1.036921, 20.126992], [1.97268, 4.740151, 4.539068], [1.905371, 4.734798, 12.803076], [1.514615, 4.468999, 21.141113], [4.719123, 3.938744, 3.554412], [4.660017, 3.966609, 11.775414], [4.569878, 3.933288, 20.067101], [5.018875, 5.60895, 6.241106], [4.997475, 5.614546, 14.452858], [3.679498, 2.685542, 6.09168], [3.635096, 2.697546, 14.31633], [3.325905, 2.780422, 22.613981], [0.093832, -0.054214, 0.008676], [5.800163, 0.0, 8.219768], [5.766722, 0.003503, 16.437327], [2.883163, 2.917, 8.219768], [2.845284, 2.922098, 16.44305], [5.80048, -0.015844, 4.120584], [5.783244, 0.0, 12.329652], [5.704029, 0.017171, 20.533327], [2.941871, 2.908299, 4.090651], [2.866244, 2.917, 12.329652], [2.784536, 2.89527, 20.590594], [2.902158, 5.646406, 2.011168], [2.922861, 5.634611, 10.306413], [2.876999, 5.646903, 18.492844], [5.7298, 2.684917, 1.969645], [5.743547, 2.717611, 10.243007], [5.714306, 2.740552, 18.506685], [2.835547, 0.19111, 6.124899], [2.809628, 0.199389, 14.352891], [0.031235, 3.099054, 6.173497], [-0.011058, 3.116389, 14.416297], [6.010181, 3.221436, 22.52933], [1.204812, 1.607265, 24.218257], [1.284185, 1.539134, 32.281868], [1.286024, 1.544228, 40.294585], [4.087654, 1.289696, 24.981834], [4.158281, 1.338483, 32.9152], [4.176, 1.361777, 40.928401], [4.050483, 1.249259, 0.498443], [1.452723, 4.454099, 24.217343], [1.489615, 4.495517, 32.2989], [1.487986, 4.502769, 40.309059], [4.367301, 4.278956, 25.028052], [4.363711, 4.294866, 32.932232], [4.351002, 4.317868, 40.93654], [4.629808, 4.084705, 0.47093], [0.35663, -0.0357, 26.596349], [0.334479, 0.038458, 34.607587], [0.325055, 0.113519, 42.622574], [2.401379, 3.003171, 26.597521], [2.42143, 2.983768, 34.607587], [2.430811, 2.983957, 42.619482], [1.292479, 1.528423, 28.928572], [1.284185, 1.539134, 36.933307], [1.296481, 1.559987, 44.930319], [4.144946, 1.313546, 28.323961], [4.158281, 1.338483, 36.299975], [4.186421, 1.389031, 44.313337], [1.492601, 4.490168, 28.913781], [1.489615, 4.495517, 36.916274], [1.536689, 4.547789, 44.906603], [4.379978, 4.280399, 28.294865], [4.363711, 4.294866, 36.282943], [4.343556, 4.335085, 44.32771], [5.215539, 5.638945, 22.676071], [5.319848, 5.765292, 30.607589], [5.313417, 5.795542, 38.608662], [5.362826, 5.974258, 46.629172], [3.226588, 2.856636, 30.60578], [3.226466, 2.850232, 38.608662], [3.220089, 2.793962, 46.665358], [5.688973, 0.038709, 24.618635], [5.740948, 0.0, 32.60705], [5.740666, -0.00465, 40.612933], [2.871783, 2.912816, 24.592254], [2.823948, 2.917, 32.60705], [2.825358, 2.928639, 40.61634], [2.862201, 2.936129, 0.066236], [5.746133, 0.010614, 28.606343], [5.740948, 0.0, 36.608125], [5.749993, -0.019512, 44.630526], [2.82734, 2.905176, 28.601499], [2.823948, 2.917, 36.608125], [2.824341, 2.947478, 44.629812], [2.848999, 5.702683, 26.660547], [2.845288, 5.727388, 34.607587], [2.846426, 5.743696, 42.625515], [5.666509, 2.933062, 26.609421], [5.636471, 2.849249, 34.607587], [5.638412, 2.773866, 42.612002], [2.758406, 0.206716, 22.620605], [2.807011, 0.105611, 30.610423], [2.802608, 0.106612, 38.608662], [2.840215, 0.152064, 46.583409], [0.008473, 3.014148, 30.605525], [0.011425, 2.984751, 38.608662], [-0.054799, 2.793524, 46.580843]]}}, "run_times": ["r²SCAN relaxation of a strained layer in the DFT code, 4 runs (20 atoms): 51 to 116 s each on 16 vCPUs (AMD EPYC, Intel Xeon).", "r²SCAN bands and permittivity of a strained layer in the DFT code, 2 runs (20 atoms): 121 to 144 s each on 16 vCPUs (Intel Xeon).", "r²SCAN, HSE06, dielectric-dependent hybrid and spin–orbit levels of a strained layer in the DFT code, 2 runs (20 atoms): 194 to 491 s each on 16 vCPUs (Intel Xeon).", "r²SCAN relaxation of the superlattice (120 atoms): 445 s on 16 vCPUs (Intel Xeon)."]}